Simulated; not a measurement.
{"material": "amorphous SiO₂/largely crystalline HfO₂ with an oxide layer of 50% Ba and 50% In, at 3.6×10¹⁴ cations/cm²", "family": "thinner and thicker dipole layers between amorphous silica and largely crystalline hafnia", "design": {"dopant": "Ba", "codopant": "In", "share": 50, "cations": 4}, "added_cations_1e14_per_cm2": {"Ba": 1.81, "In": 1.81}, "method": "Learned potentials made this structure. NEP89 quenched the two films, and PET-MAD relaxed them, and then, with every mass set to 25 u, melted the middle of the stack at 5000 K, held it at 3200 K for 4.5 ps, cooled it to 1400 K in 9 ps and then to 100 K, and relaxed it. r²SCAN at 500 eV (PAW, Γ point, dipole correction) then relaxed it for up to 12 steps, towards 0.12 eV/Å. Atoms tagged 0 stayed where the potentials put them, and those tagged 2 moved as one body. The undoped stacks' and crystalline oxides' values were calculated beforehand in the DFT code, with the same PAW files. A threshold shift is the vacuum step of a blank, which is the same stack with a layer of HfO₂, less this stack's. The blank's layer has as many cations as this one. What HSE06 adds to the blank is taken from a blank with eight. No cell was tested for whether bonds still join the silica to the hafnia.", "check_against_measurements": "At this dose the method failed its check. With La, Al and Y, mean shifts from the blank were 0.165 V off, where predicting no shift gives 0.166, though the three came out in the measured order. From the stack with no layer, which wasn't the check's zero, they were 0.05 V off. The measured values were interpolated or scaled from other doses, and the other elements and quantities are unchecked at this one. No measured shift was compared for Ba. No measured shift was compared for In.", "limits": "There is no silicon channel, gate metal or fixed charge, and the layer was put at the interface by hand. The potentials have no explicit long-range electrostatics. PET-MAD's energies favour large dipoles more than r²SCAN's do, so it probably exaggerates differences between layers. The slab's free faces can set its gap. The melt's height is fixed by an assumed volume for each oxide, which the added thickness mostly repeats.", "note": "This is one small glass. Its step scatters from glass to glass by 0.6 to 1.2 V, depending on the layer, so only the mean of many is a prediction. A state's shares are as the DFT code divides it among the atoms, and another division would give other shares.", "zero_of_the_shifts": "The blank only adds HfO₂ to HfO₂, which should shift nothing, yet its vacuum step lies 0.21 ± 0.05 V from that of the stack with no layer, for an unknown cause. So the zero of these shifts is unsure by about that much, and those from the blank were mostly more negative than the measured ones.", "threshold_shift_of_all_cells_V": {"mean": -0.468, "standard_error": 0.082, "cells": 128, "mean_from_the_stack_with_no_layer": -0.255}, "r2SCAN": {"vacuum_step_hafnia_less_silica_eV": -0.514, "slab_gap_eV": 4.303, "highest_filled_state_shares": {"O": 0.93, "Si": 0.01, "Hf": 0.06, "In": 0.0, "Ba": 0.0}, "lowest_empty_state_shares": {"O": 0.54, "Si": 0.09, "Hf": 0.31, "In": 0.05, "Ba": 0.01}, "threshold_shift_V": -0.486, "largest_force_left_eV_per_angstrom": 0.1, "dopants": {"Ba": {"effective_coordination_number": 5.13, "oxygen_bond_angstrom": 2.725, "share_of_its_oxygens_on_Si": 0.6, "share_of_its_oxygens_on_Hf": 0.5}, "In": {"effective_coordination_number": 4.27, "oxygen_bond_angstrom": 2.077, "share_of_its_oxygens_on_Si": 0.67, "share_of_its_oxygens_on_Hf": 0.33}}, "Si_O_Si_bridges": 42, "oxygens_on_one_Si": 12, "O_O_bonds": 0}, "structure_from_the_learned_potentials": {"cell_angstrom": [10.5, 10.5, 28.0], "elements": "O O Si O O O O Si Si O O Si O O O Si O O Si Si Si O O Si O O O Si O O Si Si O O O O O Si Si O O O Si Si O O Si O O Si O O O O O O O O O Si O Si Si O O O O Si Si O O Si O Hf O Hf O Hf Hf O O Hf Hf O O O O Hf O O O O O O O Hf O Hf O Hf O Hf O O Hf O O Hf O O O Hf O Hf O O O O O Hf O O O Hf O O O O Hf Hf O Hf Hf Hf O O O Hf O O O O O Hf In O O O O In O Ba Ba", "tags": "011101000101001110010010000011001100010010101110111010100001101011110111112211121121222211222112111112122111222222221111121112121221121222211222111111111", "positions_angstrom": [[2.293, 9.936, 7.178], [7.705, 2.38, 10.928], [4.711, 6.411, 14.633], [3.078, 5.329, 10.95], [10.026, 10.475, 7.383], [7.738, 4.91, 16.63], [7.614, 9.796, 6.074], [3.198, 8.731, 6.583], [0.568, 2.601, 8.651], [3.347, 1.916, 13.008], [9.346, 1.275, 5.286], [6.989, 9.24, 9.394], [1.461, 1.271, 8.659], [9.196, 4.045, 5.418], [5.329, 1.45, 11.271], [6.522, 6.484, 9.736], [3.936, 5.072, 14.97], [6.15, 9.936, 8.23], [1.002, 10.329, 8.077], [8.05, 10.153, 15.188], [3.392, 6.002, 7.46], [3.493, 7.612, 7.736], [6.958, 9.021, 14.79], [0.441, 7.893, 5.783], [5.853, 1.203, 6.268], [0.282, 7.858, 7.425], [1.754, 5.787, 7.526], [6.083, 5.442, 6.725], [7.196, 0.008, 10.34], [6.104, 8.032, 10.015], [0.398, 6.431, 8.235], [9.341, 2.633, 6.207], [8.067, 6.336, 10.259], [3.462, 2.839, 10.339], [2.081, 8.043, 5.511], [0.166, 2.857, 7.109], [4.703, 9.292, 6.102], [2.941, 4.215, 9.699], [6.062, 10.117, 6.613], [10.09, 9.16, 5.202], [4.767, 3.868, 12.387], [6.029, 2.026, 8.729], [4.517, 5.381, 11.796], [9.2, 10.286, 5.978], [0.784, 9.529, 9.525], [1.444, 3.884, 9.217], [0.217, 9.711, 11.074], [9.614, 5.577, 7.639], [9.614, 8.424, 11.319], [4.153, 2.428, 11.739], [9.826, 2.618, 9.643], [6.267, 6.156, 8.168], [4.565, 6.504, 12.96], [4.55, 5.86, 6.258], [8.427, 8.542, 9.006], [10.116, 6.56, 5.271], [7.469, 5.895, 5.952], [5.995, 3.833, 6.729], [8.076, 2.392, 7.186], [6.551, 1.501, 10.219], [4.568, 4.019, 17.411], [9.087, 5.544, 6.063], [9.32, 2.106, 11.097], [3.85, 4.76, 8.429], [1.21, 9.494, 12.292], [8.094, 7.865, 17.405], [5.648, 5.541, 10.676], [7.754, 5.696, 15.08], [6.465, 2.39, 7.211], [9.759, 2.844, 12.439], [0.087, 6.722, 9.772], [9.155, 7.52, 10.066], [6.515, 4.6, 19.06], [7.93, 0.567, 18.589], [4.615, 0.523, 20.788], [8.107, 1.785, 22.367], [0.841, 7.905, 17.992], [1.119, 5.974, 18.623], [2.628, 3.169, 17.475], [6.353, 2.936, 22.796], [2.761, 4.567, 19.208], [6.199, 8.432, 16.552], [9.853, 4.37, 21.265], [8.359, 2.429, 17.811], [4.614, 5.773, 20.783], [9.86, 0.494, 22.742], [1.103, 0.528, 20.784], [4.609, 7.032, 22.365], [0.698, 2.241, 17.822], [5.967, 6.873, 18.004], [9.862, 8.186, 22.794], [8.11, 8.501, 20.981], [4.612, 8.5, 20.976], [6.404, 9.768, 19.178], [8.234, 0.853, 14.164], [4.608, 1.785, 22.368], [5.991, 1.672, 18.413], [4.569, 5.6, 18.678], [4.223, 7.712, 15.472], [6.474, 3.224, 17.282], [2.839, 2.332, 15.743], [1.104, 1.786, 22.366], [3.089, 6.82, 18.077], [1.104, 3.252, 20.975], [1.106, 7.036, 22.361], [2.823, 9.64, 19.166], [1.679, 10.188, 16.776], [9.918, 3.727, 17.203], [6.363, 0.495, 22.739], [4.607, 3.247, 20.973], [2.856, 5.743, 22.727], [9.86, 9.622, 21.268], [8.102, 5.778, 20.784], [2.855, 4.366, 21.262], [8.104, 3.251, 20.977], [1.098, 5.776, 20.781], [6.196, 2.737, 15.389], [1.303, 4.66, 17.094], [9.79, 6.031, 17.46], [10.004, 7.828, 16.395], [4.557, 9.512, 17.118], [2.857, 8.183, 22.793], [3.059, 1.613, 18.657], [4.572, 0.247, 18.703], [9.838, 4.602, 19.223], [6.358, 5.743, 22.741], [9.827, 3.216, 15.354], [6.357, 8.185, 22.798], [2.646, 8.419, 16.844], [6.362, 9.618, 21.27], [8.115, 0.528, 20.786], [1.223, 0.415, 18.555], [7.953, 6.092, 18.468], [6.356, 4.37, 21.267], [7.432, 10.399, 16.734], [9.854, 2.937, 22.794], [2.857, 0.494, 22.735], [8.108, 7.033, 22.369], [2.856, 2.934, 22.792], [1.337, 7.742, 15.431], [9.789, 10.275, 18.97], [1.109, 8.502, 20.971], [9.853, 5.744, 22.737], [2.86, 9.618, 21.268], [4.321, 3.08, 14.568], [6.308, 6.523, 15.178], [9.848, 0.568, 11.185], [9.542, 9.543, 15.44], [9.071, 6.627, 14.947], [8.307, 2.857, 13.997], [7.55, 4.719, 13.847], [0.942, 0.991, 14.323], [0.801, 7.034, 13.087]]}, "structure_after_r2SCAN": {"cell_angstrom": [10.5, 10.5, 28.0], "elements": "O O Si O O O O Si Si O O Si O O O Si O O Si Si Si O O Si O O O Si O O Si Si O O O O O Si Si O O O Si Si O O Si O O Si O O O O O O O O O Si O Si Si O O O O Si Si O O Si O Hf O Hf O Hf Hf O O Hf Hf O O O O Hf O O O O O O O Hf O Hf O Hf O Hf O O Hf O O Hf O O O Hf O Hf O O O O O Hf O O O Hf O O O O Hf Hf O Hf Hf Hf O O O Hf O O O O O Hf In O O O O In O Ba Ba", "tags": "011101000101001110010010000011001100010010101110111010100001101011110111112211121121222211222112111112122111222222221111121112121221121222211222111111111", "positions_angstrom": [[2.293, 9.936, 7.178], [7.669, 2.373, 10.906], [4.423, 6.416, 14.492], [3.028, 5.31, 10.9], [10.026, 10.475, 7.383], [7.455, 4.878, 16.46], [7.614, 9.796, 6.074], [3.198, 8.731, 6.583], [0.568, 2.601, 8.651], [3.173, 1.932, 12.873], [9.346, 1.275, 5.286], [6.972, 9.227, 9.405], [1.461, 1.271, 8.659], [9.196, 4.045, 5.418], [5.284, 1.435, 11.262], [6.512, 6.476, 9.739], [3.509, 5.123, 14.672], [6.15, 9.936, 8.23], [1.002, 10.329, 8.077], [7.623, 10.147, 14.925], [3.392, 6.002, 7.46], [3.493, 7.612, 7.736], [6.578, 8.944, 14.619], [0.441, 7.893, 5.783], [5.853, 1.203, 6.268], [0.282, 7.858, 7.425], [1.754, 5.787, 7.526], [6.083, 5.442, 6.725], [7.163, -0.006, 10.35], [6.077, 8.02, 10.007], [0.398, 6.431, 8.235], [9.341, 2.633, 6.207], [8.051, 6.329, 10.273], [3.458, 2.815, 10.244], [2.081, 8.043, 5.511], [0.166, 2.857, 7.109], [4.703, 9.292, 6.102], [2.92, 4.2, 9.664], [6.062, 10.117, 6.613], [10.09, 9.16, 5.202], [4.702, 3.85, 12.32], [6.029, 2.026, 8.729], [4.475, 5.358, 11.732], [9.2, 10.286, 5.978], [0.779, 9.51, 9.497], [1.416, 3.894, 9.201], [0.211, 9.698, 11.04], [9.614, 5.577, 7.639], [9.631, 8.413, 11.322], [4.089, 2.41, 11.676], [9.808, 2.597, 9.623], [6.267, 6.156, 8.168], [4.439, 6.552, 12.816], [4.55, 5.86, 6.258], [8.413, 8.532, 9.023], [10.116, 6.56, 5.271], [7.469, 5.895, 5.952], [5.995, 3.833, 6.729], [8.076, 2.392, 7.186], [6.512, 1.482, 10.223], [4.175, 4.046, 17.161], [9.087, 5.544, 6.063], [9.283, 2.082, 11.069], [3.85, 4.76, 8.429], [1.256, 9.514, 12.212], [7.747, 7.917, 17.261], [5.619, 5.51, 10.629], [7.437, 5.668, 14.91], [6.465, 2.39, 7.211], [9.681, 2.793, 12.43], [0.076, 6.715, 9.766], [9.142, 7.508, 10.088], [6.105, 4.613, 18.839], [7.531, 0.557, 18.354], [4.189, 0.531, 20.542], [7.681, 1.793, 22.121], [0.481, 7.974, 17.764], [0.731, 6.029, 18.377], [2.213, 3.189, 17.297], [5.927, 2.944, 22.55], [2.362, 4.588, 18.964], [5.856, 8.48, 16.432], [9.427, 4.379, 21.019], [7.969, 2.425, 17.669], [4.188, 5.781, 20.536], [9.434, 0.502, 22.495], [0.678, 0.536, 20.538], [4.183, 7.04, 22.118], [0.304, 2.253, 17.638], [5.599, 6.885, 17.808], [9.437, 8.194, 22.548], [7.684, 8.509, 20.735], [4.186, 8.508, 20.73], [5.981, 9.747, 18.908], [7.662, 0.823, 13.856], [4.182, 1.793, 22.121], [5.584, 1.678, 18.196], [4.182, 5.617, 18.435], [3.875, 7.705, 15.288], [6.112, 3.246, 17.13], [2.469, 2.368, 15.562], [0.679, 1.794, 22.12], [2.695, 6.827, 17.843], [0.678, 3.26, 20.728], [0.68, 7.044, 22.115], [2.422, 9.632, 18.907], [1.288, 10.23, 16.535], [9.517, 3.715, 17.006], [5.938, 0.503, 22.493], [4.181, 3.255, 20.726], [2.431, 5.751, 22.48], [9.434, 9.631, 21.022], [7.677, 5.786, 20.538], [2.43, 4.374, 21.016], [7.679, 3.259, 20.73], [0.673, 5.784, 20.535], [5.879, 2.777, 15.23], [0.882, 4.67, 16.869], [9.444, 6.13, 17.274], [9.634, 7.891, 16.138], [4.163, 9.573, 16.866], [2.431, 8.191, 22.546], [2.639, 1.62, 18.452], [4.16, 0.276, 18.468], [9.361, 4.635, 18.975], [5.932, 5.751, 22.494], [9.432, 3.046, 15.215], [5.931, 8.193, 22.552], [2.291, 8.47, 16.661], [5.937, 9.626, 21.024], [7.689, 0.536, 20.539], [0.805, 0.412, 18.318], [7.615, 6.119, 18.276], [5.93, 4.378, 21.02], [7.031, 10.429, 16.484], [9.429, 2.945, 22.548], [2.431, 0.502, 22.488], [7.683, 7.041, 22.122], [2.43, 2.943, 22.546], [0.994, 7.784, 15.235], [9.375, 10.267, 18.734], [0.684, 8.511, 20.724], [9.428, 5.752, 22.49], [2.434, 9.627, 21.021], [4.001, 3.115, 14.477], [5.972, 6.438, 15.081], [9.821, 0.542, 11.152], [9.145, 9.618, 15.197], [8.703, 6.646, 14.803], [7.97, 2.81, 13.788], [7.28, 4.7, 13.663], [0.668, 1.004, 14.17], [1.204, 7.044, 12.906]]}, "run_times": ["melt and quench of 2 cells with the learned potential PET-MAD, 64 runs (153 atoms): 2,117 to 4,718 s each on 4 vCPUs (AMD EPYC, Intel Xeon).", "r²SCAN relaxation, 128 runs (153 atoms): 93 to 873 s each on 16 vCPUs (AMD EPYC, Intel Xeon).", "HSE06 single point, 4 runs (153 atoms): 339 to 853 s each on 16 vCPUs (AMD EPYC, Intel Xeon)."]}